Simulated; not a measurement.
{"formula": "Na2ZnPt2O6", "space_group": "C2/m", "property": "electric field gradients and quadrupole couplings", "method": {"name": "r²SCAN", "program": "dft", "known_error": "In our tests on 74 crystals, 83 quadrupole couplings of various elements lay typically 10% from the measured ones, and within 25% four times in five, though small ones can be far off."}, "notes": ["The gradients are for atoms at rest. Vzz is the tensor's principal value of largest size. A coupling is the size of eQVzz/h, for the isotope's tabulated quadrupole moment Q (Stone, IAEA, INDC(NDS)-0833, 2021). A site's number counts its element's sites in the structure's order.", "Spin–orbit coupling is left out, which can move the gradients at and beside Pt. In our tests it moved some heavy elements' by next to nothing, and Bi's in Bi₂Se₃ by over half.", "The remaining notes are on the crystal's structure and ground state.", "The gap of an oxide of Zn, Cd, In or tetravalent Sn in r²SCAN is often half the real one."], "structure": {"cell": {"a": 5.308, "b": 9.346, "c": 5.592, "beta": 108}, "sites": [["Na", "4g", 0, 0.1626, 0], ["Zn", "2c", 0, 0, 0.5], ["Pt", "4h", 0, 0.3346, 0.5], ["O", "4i", 0.2743, 0, 0.308], ["O", "8j", 0.2336, 0.1754, 0.6949]], "relaxed_in": "r²SCAN", "starting_structure": "a calculated one from the Alexandria database"}, "values": {"sites": {"Na": {"Vzz_1e21_V_per_m2": -0.59, "asymmetry": 0.04, "Vzz_axis": "at 42° to its shortest bond (to O)", "isotope": "23Na", "quadrupole_coupling_size_MHz": 1.48, "highest_NQR_line_MHz": 0.739}, "Zn": {"Vzz_1e21_V_per_m2": 4.59, "asymmetry": 0.69, "isotope": "67Zn", "quadrupole_coupling_size_MHz": 13.6, "highest_NQR_line_MHz": 3.77}, "Pt": {"Vzz_1e21_V_per_m2": null}, "O1": {"Vzz_1e21_V_per_m2": -10.5, "asymmetry": 0.52, "isotope": "17O", "quadrupole_coupling_size_MHz": 6.52, "highest_NQR_line_MHz": 1.87}, "O2": {"Vzz_1e21_V_per_m2": -11.0, "asymmetry": 0.6, "isotope": "17O", "quadrupole_coupling_size_MHz": 6.78, "highest_NQR_line_MHz": 1.92}}}, "ground_state": {"method": "r²SCAN", "program": "dft", "energy_above_hull_meV_per_atom": 0, "magnetic_order": "none"}, "notes_on_the_results": {"notes": ["In 10²¹ V/m², Vzz comes out as +2.04 (asymmetry 0.60) at Pt. That isn't given as a value, since it's what is left of large parts that cancel, on which our codes have disagreed."]}, "run_times": {"this_property": ["r²SCAN single point with electric field gradients (11 atoms, 288 k-points): 27 s on 4 vCPUs (Intel Xeon)."]}}